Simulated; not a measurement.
{"formula": "Co4NiIn5", "space_group": "P4/mmm", "property": "magnetocrystalline anisotropy and orbital moments", "method": {"name": "r²SCAN with spin–orbit coupling, in the projected form, by second variation, summed by tetrahedra", "program": "dft", "known_error": "On 20 ferromagnetic metals in our tests, given their measured structures and orders, it had the measured easy direction for 16 and the anisotropy constant within a factor of two for 10, but another order can reverse its sign. r²SCAN has no unique form for spins that can tilt. On 60 random magnets with small cells, in the DFT code but with smearing, older PAW data and coarser k-meshes, the spin–orbit part in its multicollinear form, which we trust less, differed from the projected form's by a median of 21%, and had the other sign for 6. In the projected form, second variation came within 10% of self-consistent runs for 56 of the 58 of those that had both."}, "notes": ["The anisotropy is for 0 K, and includes the dipolar energy. We haven't tested the orbital moments against measurements.", "The remaining notes are on the crystal's structure and ground state.", "r²SCAN puts the magnetic metals Cr, Fe and Co too low in energy beside many of their compounds, so one that has been made can seem unstable, most of all where that element is among its competing phases.", "r²SCAN can give a metal moments that are too large, or that the real one lacks, and can choose the wrong order."], "caution": "The crystal's structure or ground state is in some doubt; see the notes after the results.", "structure": {"cell": {"a": 3.116, "c": 15.632}, "sites": [["Ni", "1a", 0, 0, 0], ["Co", "2g", 0, 0, 0.1981], ["Co", "2g", 0, 0, 0.3997], ["In", "1d", 0.5, 0.5, 0.5], ["In", "2h", 0.5, 0.5, 0.0995], ["In", "2h", 0.5, 0.5, 0.2999]], "relaxed_in": "r²SCAN", "starting_structure": "a guess, made by putting other elements into a known structure and scaling its cell"}, "values": {"anisotropy_constant_MJ_per_m3": 0.19, "anisotropy_energy_meV_per_magnetic_atom": 0.044, "easy_axis": "a", "hard_axis": "b", "direction_is_clear_of_the_k_point_error": true, "orbital_moments_μB": {"spins along a": {"Ni": 0.008, "Co1": 0.079, "Co2": 0.074}, "spins along c": {"Ni": -0.001, "Co1": 0.073, "Co2": 0.072}}}, "ground_state": {"method": "r²SCAN", "program": "dft", "energy_above_hull_meV_per_atom": 183, "magnetic_order": "antiferromagnetic"}, "notes_on_the_results": {"notes": ["In the calculated order, spins are opposed in half of the Co1–Co1 pairs at 3.12 Å and in half of the Co2–Co2 pairs at 3.12 Å. An element's sites are numbered as they come in the structure. The real crystal's pattern can be another.", "Spin–orbit coupling is added to the collinear state by second variation. In r²SCAN the spin moments within atomic spheres are Ni ±0.07, Co1 ±1.29, Co2 ±1.19 μB.", "The easiest direction is a. Spins along c cost 0.044 meV per magnetic atom more, and along b, the hardest, 0.077. The barrier between the first two is K = 0.188 MJ/m³, to within about 0.052 from the k-points and how they are summed. The order has less symmetry than the crystal, and this is for the domain whose spins are reversed by the shortest step along b and kept by that along a.", "In meV per magnetic atom, the energy along c less that along a is made of +0.0302 from spin–orbit coupling in second variation with smearing, +0.0133 from removing the smearing and +0.0009 from the dipolar fields between the atoms (without a sample's shape). Half the change in each element's spin–orbit energy is Ni −0.0039, Co +0.0339, In −0.0007. That splits what two elements cause together equally between them, and would add up to the first part if second order were exact.", "Orbital moments are means over a site's atoms, projected on orthogonalised (Löwdin) atomic orbitals, in second variation, and positive where parallel to the atom's spin.", "The dipolar part is summed over the spin density of the run without spin–orbit coupling. It leaves out each atom's field on itself, taking an atom to be all the points that lie nearest to it.", "In its projected form, r²SCAN sees the spin density only along the direction that is being tested, so a tilt of the spins away from that direction has no exchange field.", "The finest k-mesh has 960 points. The directions' energies are summed on it by tetrahedra, which have no smearing but converge more slowly with the k-mesh. The density, the spin and orbital moments and the elements' shares have a Gaussian smearing of 0.1 eV. The PAW data and the cutoff, of 561 eV, are the defaults of the DFT code.", "The remaining notes are on the crystal's structure and ground state.", "In its magnetic order, a distortion strains the crystal by up to 1.5%, which is averaged out in the structure that is given."]}, "run_times": {"this_property": ["r²SCAN single point (20 atoms, 120 k-points, spin-polarised): 24 s on 8 vCPUs (Intel Xeon).", "NumPy and SciPy, dipolar sum over the spin density: 8 s on 8 vCPUs (Intel Xeon).", "r²SCAN single point with force-theorem magnetic anisotropy, continued from the converged state (20 atoms, 120 k-points, 960-point k-mesh for the non-self-consistent bands, spin-polarised): 5.7 min on 8 vCPUs (Intel Xeon).", "Together these used 50 vCPU-minutes."]}}